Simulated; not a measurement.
{"formula": "SrV3O7", "space_group": "Pmmn", "property": "vacancy", "of": {"defect": "V vacancy", "site": ["V", "2b", 0.25, 0.75, 0.4091], "charge": 0}, "method": {"name": "r²SCAN+U (U = 1 eV on V) supercell, relaxed in a fixed cell", "program": "dft"}, "notes": ["Those differ slightly, which adds to the error of any difference between the runs, and can by itself fail a check.", "It is in an antiferromagnetic supercell of 88 atoms that repeats every 10.8 Å.", "With a U, the energy of elemental V has a shift that is fitted to measured formation enthalpies.", "In the compound the chemical potential of V is at most its element's, and wherever it is lower, the vacancy costs less by as much.", "Only the neutral defect was calculated, though in a crystal with a gap a charged one may cost less.", "An element's sites are numbered in the order in which the structure lists them.", "The remaining notes are on the crystal's structure and ground state.", "r²SCAN+U can choose the wrong magnetic order, or give one to a crystal that really has none.", "A U can give moments to a compound with one d electron that really has none, as it does the metal SrVO₃, and VO₂, whose ions really pair."], "values": {"formation_energy_with_its_atom_put_in_its_element_eV": 6.39, "element_as": "V's fitted energy", "change_of_net_moment_muB": 1.0}, "structure": {"origin_choice": 2, "cell": {"a": 5.271, "b": 10.495, "c": 5.398}, "sites": [["Sr", "2a", 0.25, 0.25, 0.1447], ["V", "2b", 0.25, 0.75, 0.4091], ["V", "4e", 0.25, 0.0166, 0.6221], ["O", "2b", 0.25, 0.75, 0.108], ["O", "4e", 0.25, 0.0489, 0.9146], ["O", "8g", 0.0132, 0.6205, 0.5382]], "relaxed_in": "r²SCAN+U (U = 1 eV on V)", "starting_structure": "a measured one from the Crystallography Open Database"}, "ground_state": {"method": "r²SCAN+U", "program": "dft", "energy_above_hull_meV_per_atom": 10, "magnetic_order": "antiferromagnetic"}, "notes_on_the_results": {"notes": ["Of the sites that DFT relaxed, the cheapest is V1.", "Relaxing moves the nearest atom, O, by 1.64 Å outwards. The distances that shorten by 0.4 Å or more, to under 3.6 Å, are 1 O–V from 3.77 to 1.77 Å, 2 O–Sr from 2.97 to 2.54 Å, 2 O–V from 3.84 to 3.02 Å, 4 O–O from 3.59 to 2.53 Å and 1 O–O from 5.40 to 3.51 Å.", "The crystal's gap in r²SCAN+U is 2.18 eV, and the vacancy leaves 8.0 empty states in it, about 1.1 eV above the valence band (from 0.9 to 1.4 eV in this cell), and 1.0 empty states in it, about 1.9 eV above the valence band. Further empty levels lie down to about 0.3 eV under the conduction band.", "If V's charge in the crystal is +4, as was assumed, its vacancy leaves four holes. A U can hold them on single atoms, so relaxations were started with them on chosen atoms, and with none chosen. In the lowest, they go mainly to 1 V at 3.0 Å, 2 V at 3.6 Å and 1 V at 5.4 Å from the empty site. The moment within those atoms' spheres is 0.0 to 0.1 μB, against 0.7 in the crystal. Of the three starts, one ended in that state. The start on 2 V at 3.0 Å, 1 V at 3.6 Å and 1 V at 5.3 Å ended with them on 2 V at 3.0 Å, 1 V at 3.6 Å and 1 V at 5.3 Å, 0.47 eV higher, and with a net moment of 3.0 μB in the cell against the lowest's 1.0. The start with none chosen ended with them partly on 2 V at 3.0 Å and 1 V at 5.4 Å, 0.28 eV higher, and with a net moment of 3.0 μB in the cell against the lowest's 1.0. No start put a lone hole on a single anion. Other placements may be lower.", "A learned potential (PET-OMat) gave DFT its first guesses. It also pushed the atoms around this vacancy to look for other minima, and the lowest that it reached in that way led DFT to a higher form. Three further starting structures for DFT, on one of the sites, had a new bond or two between the vacancy's anions. Those gave no clearly lower form. Also relaxed: V1 from a pushed guess, 0.35 eV higher (its largest move is O's 1.62 Å, its shortest new contact is O–V at 1.75 Å and its highest filled level lies about 0.6 eV above the valence band); V2 from its first guess, 0.41 eV higher (its largest move is O's 1.52 Å and its shortest new contact is O–V at 1.73 Å); V1 from a starting structure with bonded anions, 0.51 eV higher (its largest move is O's 1.42 Å and its shortest new contact is O–V at 2.20 Å); V1 from a starting structure with bonded anions, 0.59 eV higher; V2 from a pushed guess, 0.62 eV higher; V1 from a starting structure with bonded anions, 0.75 eV higher."]}, "run_times": {"this_property": ["The learned potential PET-OMat, relaxations of a supercell with a vacancy (87 atoms, 2 defect positions): 5.5 min on 16 vCPUs (AMD EPYC).", "r²SCAN+U relaxation in a fixed cell, 23 runs (4 k-points, spin-polarised): from 2.0 min (88 atoms, 6 steps) to 7.6 min (87 atoms, 17 steps) on 16 vCPUs (AMD EPYC), summing to 1.8 h.", "r²SCAN+U single point (22 atoms, 16 k-points, spin-polarised): 27 s on 4 vCPUs (AMD EPYC).", "r²SCAN+U single point, 3 runs (spin-polarised): from 21 s (22 atoms, 108 k-points) to 3.0 min (87 atoms, 3×3×3 k-mesh) on 16 vCPUs (AMD EPYC), summing to 6.1 min.", "r²SCAN+U relaxation in a fixed cell (87 atoms, 4 k-points, spin-polarised, 8 steps): 12 min on 16 vCPUs (AMD EPYC).", "Together these used 35 vCPU-hours.", "Its runs, timed or not, include those on the perfect crystal, but not any shared ones behind its element's energy."]}}